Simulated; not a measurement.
{"formula": "InTa5S8", "space_group": "C2/m", "property": "plasma frequency and Fermi velocity", "method": {"name": "r²SCAN", "program": "The DFT code and BoltzTraP2 26.3.1", "known_error": "In our tests on 28 metals, its plasma frequencies missed the measured ones by 13% in the median and were mostly too high, most of all in the magnets Fe and FeSn, at 1.7 and 2.6 times the measured."}, "notes": ["BoltzTraP2 interpolated the bands from 1678 irreducible k-points. The sums over the Fermi surface are at 300 K, without spin–orbit coupling. The plasma frequency is Drude's, unscreened. All electrons are taken to have one mean free path λ, which isn't calculated. Correlations that make electrons heavier are left out."], "values": {"plasma_frequency_eV": 2.37, "rms_fermi_velocity_1e5_m_per_s": 3.08, "resistivity_times_mean_free_path_1e-16_ohm_m2": 30.4, "lowest_plasma_frequency_eV": 1.17, "highest_plasma_frequency_eV": 3.52, "resistivity_times_mean_free_path_along_best_axis_1e-16_ohm_m2": 15.8, "resistivity_times_mean_free_path_along_worst_axis_1e-16_ohm_m2": 81.3}, "structure": {"cell": {"a": 17.757, "b": 3.331, "c": 9.334, "beta": 106.26}, "sites": [["In", "2a", 0, 0, 0], ["Ta", "2d", 0, 0.5, 0.5], ["Ta", "4i", 0.1805, 0, 0.5006], ["Ta", "4i", 0.2121, 0, 0.8726], ["S", "4i", 0.083, 0, 0.6645], ["S", "4i", 0.2506, 0, 0.3086], ["S", "4i", 0.3517, 0, 0.0066], ["S", "4i", 0.4121, 0, 0.664]], "relaxed_in": "r²SCAN", "starting_structure": "a calculated one from the Alexandria database"}, "ground_state": {"method": "r²SCAN", "program": "dft", "energy_above_hull_meV_per_atom": 91, "magnetic_order": "none"}, "notes_on_the_results": {"notes": ["The plasma frequency is 3.52 eV along b, 1.76 at 26° from the normal to the ab plane and 1.17 at 2° from [10−1], with a root mean square of 2.37. On their own k-mesh, these sums have 0.43 states per eV and atom at the Fermi level.", "The resistivity times λ is 15.8 × 10⁻¹⁶ Ω m² along b, 43.0 at 25° from the normal to the ab plane and 81.3 at 2° from [10−1], with a harmonic mean of 30.4."]}, "run_times": {"this_property": ["r²SCAN single point with band energies, 8 runs (14 atoms, 192 k-points): from 8 s (bands at 88 k-points) to 60 s (bands at 648 k-points) on 16 vCPUs, summing to 3.3 min.", "BoltzTraP2, band interpolation and Boltzmann transport, 4 runs (14 atoms, 5 bands): from 2 s (88 irreducible k-points) to 13 s (1,678 irreducible k-points) on 4 vCPUs (Intel Xeon), summing to 21 s.", "Together these used 54 vCPU-minutes."]}}